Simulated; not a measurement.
{"series": "CH2OH* → HCHO* + H*, on the clean faces of conductors", "what_changes": "the face", "about": "These values are gathered from the members' own records, and the series may have further members that aren't given here. A pair of members is compared in the methods that have both. The methods disagree on it if two put it in opposite orders, each by more than any stated margin, and it's otherwise too close to tell if one is within that margin. Signs are counted likewise. A percentage is null where the mean size is within the margin. Agreement between methods doesn't show that they're right.", "quantities": [{"quantity": "the reaction's energy, in eV", "methods_and_checks": ["Plane-wave PAW DFT. rev-vdW-DF2 made the structures and vibrations, from starts that learned potentials proposed, and r²SCAN+rVV10, optB88-vdW and RPBE are single points on those structures. optB88-vdW is close kin to rev-vdW-DF2, so their agreement shows little, and RPBE has no dispersion, so it binds large fragments too weakly. A star marks what is adsorbed. Each fragment is alone in its cell on a clean face, where a film that grows is crowded and rough. Energies are electronic, with no zero-point energy unless they say so. Against 9 binding energies of H, O and small molecules on Ru, Rh and Ir, derived from measurements, the mean absolute error was 0.33 eV (29% of the mean size) in rev-vdW-DF2, 0.49 (43%) in r²SCAN+rVV10, 0.33 (29%) in optB88-vdW and 0.29 (25%) in RPBE. In rev-vdW-DF2, all of them were too strong. RPBE's error is mostly that of NH₃ and two alkanes, which it binds too weakly or not at all. In rev-vdW-DF2, 7 differences between them of over 0.2 eV (0.61 on average) were 25% off, and 100% had the right sign. So rev-vdW-DF2 missed our pass mark (0.2 eV and 25%, with differences under 50% off and 85% right in sign). Trends between faces are barely tested. No measured case had a halogen, a precursor or a large ligand, or was on Mo or a compound."], "members": [{"member": "Al₃Sc(111)", "rev-vdW-DF2": -1.14, "r²SCAN+rVV10": -1.21, "optB88-vdW": -1.21, "RPBE": -0.92}, {"member": "Al₃Ta(110)", "rev-vdW-DF2": 0.01, "r²SCAN+rVV10": 0.08, "optB88-vdW": -0.02, "RPBE": 0.29}, {"member": "Al₃Ti(110)", "rev-vdW-DF2": -0.39, "r²SCAN+rVV10": -0.32, "optB88-vdW": -0.46, "RPBE": 0.0}, {"member": "C49-TiSi₂(021)", "note": "HCHO* moves an atom of the slab by 1.04 Å, so it doesn't simply lie on the face as that was cut.", "rev-vdW-DF2": -0.45, "r²SCAN+rVV10": -0.49, "optB88-vdW": -0.53, "RPBE": -0.3}, {"member": "C54-TiSi₂(111)", "rev-vdW-DF2": -0.62, "r²SCAN+rVV10": -0.64, "optB88-vdW": -0.62, "RPBE": -0.38}, {"member": "C54-TiSi₂(131)", "rev-vdW-DF2": -0.66, "r²SCAN+rVV10": -0.58, "optB88-vdW": -0.7, "RPBE": -0.59}, {"member": "Co(0001)", "rev-vdW-DF2": -0.5, "r²SCAN+rVV10": -0.54, "optB88-vdW": -0.46, "RPBE": -0.37}, {"member": "CoAl(110)", "rev-vdW-DF2": -0.96, "r²SCAN+rVV10": -1.13, "optB88-vdW": -0.92, "RPBE": -0.8}, {"member": "CoSi(100)", "rev-vdW-DF2": -0.3, "r²SCAN+rVV10": -0.28, "optB88-vdW": -0.28, "RPBE": -0.2}, {"member": "CoSi₂(110)", "rev-vdW-DF2": -0.67, "r²SCAN+rVV10": -0.79, "optB88-vdW": -0.72, "RPBE": -0.67}, {"member": "CoSi₂(111)", "rev-vdW-DF2": -0.39, "r²SCAN+rVV10": -0.54, "optB88-vdW": -0.38, "RPBE": -0.15}, {"member": "CsCl-type RuSi(110)", "rev-vdW-DF2": -0.18, "r²SCAN+rVV10": -0.12, "optB88-vdW": -0.29, "RPBE": -0.18}, {"member": "Cu(111)", "rev-vdW-DF2": -0.02, "r²SCAN+rVV10": -0.11, "optB88-vdW": -0.03, "RPBE": 0.07}, {"member": "D0₂₃-ZrAl₃(110)", "rev-vdW-DF2": -0.36, "r²SCAN+rVV10": -0.26, "optB88-vdW": -0.43, "RPBE": -0.32}, {"member": "HfN(100)", "rev-vdW-DF2": -0.83, "r²SCAN+rVV10": -1.13, "optB88-vdW": -1.0, "RPBE": -0.97}, {"member": "HfSi(210)", "rev-vdW-DF2": -0.76, "r²SCAN+rVV10": -0.76, "optB88-vdW": -0.74, "RPBE": -0.58}, {"member": "Ir(100)", "rev-vdW-DF2": -0.36, "r²SCAN+rVV10": -0.53, "optB88-vdW": -0.26, "RPBE": -0.15}, {"member": "Ir(111)", "rev-vdW-DF2": 0.01, "r²SCAN+rVV10": -0.02, "optB88-vdW": 0.03, "RPBE": 0.12}, {"member": "Ir(211)", "rev-vdW-DF2": -0.47, "r²SCAN+rVV10": -0.51, "optB88-vdW": -0.45, "RPBE": -0.49}, {"member": "IrAl(110)", "rev-vdW-DF2": -0.36, "r²SCAN+rVV10": -0.43, "optB88-vdW": -0.34, "RPBE": -0.2}, {"member": "IrSi(011)", "rev-vdW-DF2": -0.67, "r²SCAN+rVV10": -0.78, "optB88-vdW": -0.64, "RPBE": -0.64}, {"member": "MnP-type RhSi(011)", "rev-vdW-DF2": -0.45, "r²SCAN+rVV10": -0.54, "optB88-vdW": -0.47, "RPBE": -0.21}, {"member": "Mo(110)", "rev-vdW-DF2": -1.24, "r²SCAN+rVV10": -1.35, "optB88-vdW": -1.23, "RPBE": -1.11}, {"member": "Mo(111)", "rev-vdW-DF2": -0.92, "r²SCAN+rVV10": -0.98, "optB88-vdW": -0.96, "RPBE": -0.88}, {"member": "Mo(321)", "rev-vdW-DF2": -1.25, "r²SCAN+rVV10": -1.37, "optB88-vdW": -1.24, "RPBE": -1.05}, {"member": "Mo₃Si(110)", "rev-vdW-DF2": 0.08, "r²SCAN+rVV10": 0.17, "optB88-vdW": 0.1, "RPBE": 0.18}, {"member": "Mo₅Si₃(110)", "rev-vdW-DF2": -0.99, "r²SCAN+rVV10": -1.08, "optB88-vdW": -1.01, "RPBE": -0.83}, {"member": "NbSi₂(10-12)", "note": "HCHO* moves an atom of the slab by 1.38 Å, so it doesn't simply lie on the face as that was cut.", "rev-vdW-DF2": -0.67, "r²SCAN+rVV10": -0.69, "optB88-vdW": -0.73, "RPBE": -0.5}, {"member": "Ni(111)", "rev-vdW-DF2": -0.41, "r²SCAN+rVV10": -0.45, "optB88-vdW": -0.44, "RPBE": -0.33}, {"member": "NiAl(100)", "rev-vdW-DF2": -0.94, "r²SCAN+rVV10": -0.92, "optB88-vdW": -1.05, "RPBE": -0.82}, {"member": "NiAl(110)", "rev-vdW-DF2": -0.48, "r²SCAN+rVV10": -0.54, "optB88-vdW": -0.51, "RPBE": -0.28}, {"member": "NiSi(010)", "rev-vdW-DF2": -0.81, "r²SCAN+rVV10": -0.96, "optB88-vdW": -0.89, "RPBE": -0.84}, {"member": "NiSi(111)", "rev-vdW-DF2": -1.04, "r²SCAN+rVV10": -1.16, "optB88-vdW": -1.11, "RPBE": -1.0}, {"member": "NiSi₂(111)", "rev-vdW-DF2": -0.23, "r²SCAN+rVV10": -0.24, "optB88-vdW": -0.32, "RPBE": -0.11}, {"member": "Ni₂Al₃(10-11)", "rev-vdW-DF2": -0.86, "r²SCAN+rVV10": -0.81, "optB88-vdW": -0.97, "RPBE": -0.8}, {"member": "Pt(111)", "rev-vdW-DF2": 0.37, "r²SCAN+rVV10": 0.19, "optB88-vdW": 0.46, "RPBE": 0.69}, {"member": "PtSi(011)", "rev-vdW-DF2": -0.84, "r²SCAN+rVV10": -1.03, "optB88-vdW": -0.87, "RPBE": -0.78}, {"member": "Rh(100)", "rev-vdW-DF2": -0.49, "r²SCAN+rVV10": -0.64, "optB88-vdW": -0.42, "RPBE": -0.26}, {"member": "Rh(111)", "rev-vdW-DF2": -0.22, "r²SCAN+rVV10": -0.29, "optB88-vdW": -0.18, "RPBE": -0.09}, {"member": "Rh(211)", "rev-vdW-DF2": -0.22, "r²SCAN+rVV10": -0.26, "optB88-vdW": -0.22, "RPBE": -0.24}, {"member": "RhAl(110)", "rev-vdW-DF2": -0.38, "r²SCAN+rVV10": -0.43, "optB88-vdW": -0.36, "RPBE": -0.21}, {"member": "Ru(0001)", "rev-vdW-DF2": -0.46, "r²SCAN+rVV10": -0.47, "optB88-vdW": -0.48, "RPBE": -0.4}, {"member": "Ru(10-11)", "rev-vdW-DF2": -0.85, "r²SCAN+rVV10": -0.93, "optB88-vdW": -0.81, "RPBE": -0.69}, {"member": "Ru(10-15)", "rev-vdW-DF2": -0.48, "r²SCAN+rVV10": -0.52, "optB88-vdW": -0.48, "RPBE": -0.5}, {"member": "RuAl(100)", "rev-vdW-DF2": -0.28, "r²SCAN+rVV10": -0.01, "optB88-vdW": -0.41, "RPBE": -0.34}, {"member": "RuAl(110)", "rev-vdW-DF2": -0.93, "r²SCAN+rVV10": -1.06, "optB88-vdW": -0.91, "RPBE": -0.82}, {"member": "ScSi(010)", "rev-vdW-DF2": -0.77, "r²SCAN+rVV10": -0.74, "optB88-vdW": -0.82, "RPBE": -0.74}, {"member": "TaSi₂(10-12)", "note": "HCHO* moves an atom of the slab by 1.34 Å, so it doesn't simply lie on the face as that was cut.", "rev-vdW-DF2": -0.61, "r²SCAN+rVV10": -0.65, "optB88-vdW": -0.68, "RPBE": -0.43}, {"member": "TiN(100)", "rev-vdW-DF2": 0.1, "r²SCAN+rVV10": -0.08, "optB88-vdW": -0.01, "RPBE": 0.06}, {"member": "Ti₅Si₃(0001)", "note": "CH2OH* has no spin in r²SCAN+rVV10, which would make the slab a stronger magnet. Its energy includes rev-vdW-DF2's change with spin less the clean slab's, of -0.03 eV. CH2OH* had the program's warning on its electronic state: unconfirmed state. HCHO* has no spin in r²SCAN+rVV10, which would make the slab a stronger magnet. Its energy includes rev-vdW-DF2's change with spin less the clean slab's, of -0.03 eV. HCHO* had the program's warning on its electronic state: unconfirmed state. H* has no spin in r²SCAN+rVV10, which would make the slab a stronger magnet. Its energy includes rev-vdW-DF2's change with spin less the clean slab's, of -0.03 eV. H* had the program's warning on its electronic state: changed order, unconfirmed state.", "rev-vdW-DF2": -1.85, "r²SCAN+rVV10": -1.92, "optB88-vdW": -1.91, "RPBE": -1.69}, {"member": "W(110)", "rev-vdW-DF2": -1.27, "r²SCAN+rVV10": -1.45, "optB88-vdW": -1.23, "RPBE": -1.17}, {"member": "ZrSi₂(021)", "rev-vdW-DF2": -0.42, "r²SCAN+rVV10": -0.39, "optB88-vdW": -0.46, "RPBE": -0.38}, {"member": "hexagonal MoSi₂(10-11)", "note": "CH2OH* moves an atom of the slab by 0.88 Å, so it doesn't simply lie on the face as that was cut.", "rev-vdW-DF2": -0.8, "r²SCAN+rVV10": -0.88, "optB88-vdW": -0.82, "RPBE": -0.88}, {"member": "tetragonal MoSi₂(110)", "rev-vdW-DF2": -0.84, "r²SCAN+rVV10": -0.96, "optB88-vdW": -0.79, "RPBE": -0.56}, {"member": "tetragonal MoSi₂(112)", "rev-vdW-DF2": -0.62, "r²SCAN+rVV10": -0.7, "optB88-vdW": -0.69, "RPBE": -0.43}, {"member": "tetragonal WSi₂(112)", "rev-vdW-DF2": -0.7, "r²SCAN+rVV10": -0.78, "optB88-vdW": -0.76, "RPBE": -0.51}, {"member": "β-Mo₂N(001)", "note": "CH2OH* had the program's warning on its electronic state: density in vacuum.", "rev-vdW-DF2": -0.94, "r²SCAN+rVV10": -0.89, "optB88-vdW": -0.84, "RPBE": -0.62}, {"member": "γ-TiAl(110)", "rev-vdW-DF2": -1.47, "r²SCAN+rVV10": -1.46, "optB88-vdW": -1.53, "RPBE": -0.93}, {"member": "δ-Ni₂Si(100)", "rev-vdW-DF2": -0.08, "r²SCAN+rVV10": -0.07, "optB88-vdW": -0.09, "RPBE": -0.05}, {"member": "ε-TaN(10-11)", "rev-vdW-DF2": -1.82, "r²SCAN+rVV10": -1.93, "optB88-vdW": -1.85, "RPBE": -1.7}, {"member": "η₂-CuAl(001)", "rev-vdW-DF2": -0.39, "r²SCAN+rVV10": -0.23, "optB88-vdW": -0.54, "RPBE": -0.37}, {"member": "θ-CuAl₂(001)", "rev-vdW-DF2": -1.07, "r²SCAN+rVV10": -1.15, "optB88-vdW": -1.18, "RPBE": -0.92}, {"member": "θ-CuAl₂(101)", "rev-vdW-DF2": -0.52, "r²SCAN+rVV10": -0.61, "optB88-vdW": -0.58, "RPBE": -0.43}], "agreement": {"margin": 0.05, "all methods but RPBE": {"on_each_member's_sign": {"agree": 58, "disagree": 1, "too_close_to_tell": 4}, "on_each_pair's_order": {"agree": 1620, "disagree": 71, "too_close_to_tell": 262}}, "all methods": {"on_each_member's_sign": {"agree": 56, "disagree": 2, "too_close_to_tell": 5}, "on_each_pair's_order": {"agree": 1538, "disagree": 143, "too_close_to_tell": 272}}, "r²SCAN+rVV10 against rev-vdW-DF2": {"on_each_member's_sign": {"agree": 58, "disagree": 1, "too_close_to_tell": 4}, "on_each_pair's_order": {"agree": 1699, "disagree": 22, "too_close_to_tell": 232}, "mean_difference": -0.0511, "mean_absolute_difference_as_percent_of_the_mean_size": 13.6, "mean_absolute_difference_in_changes_between_members_as_percent_of_their_mean_size": 21.5}, "optB88-vdW against rev-vdW-DF2": {"on_each_member's_sign": {"agree": 59, "disagree": 0, "too_close_to_tell": 4}, "on_each_pair's_order": {"agree": 1703, "disagree": 14, "too_close_to_tell": 236}, "mean_difference": -0.0256, "mean_absolute_difference_as_percent_of_the_mean_size": 8.1, "mean_absolute_difference_in_changes_between_members_as_percent_of_their_mean_size": 14.1}, "RPBE against rev-vdW-DF2": {"on_each_member's_sign": {"agree": 58, "disagree": 0, "too_close_to_tell": 5}, "on_each_pair's_order": {"agree": 1642, "disagree": 59, "too_close_to_tell": 252}, "mean_difference": 0.123, "mean_absolute_difference_as_percent_of_the_mean_size": 21.2, "mean_absolute_difference_in_changes_between_members_as_percent_of_their_mean_size": 26.9}}}, {"quantity": "the barrier, as the rise from the reactants to the highest of them, the top and the products, in eV", "methods_and_checks": ["Plane-wave PAW DFT. rev-vdW-DF2 made the structures and vibrations, from starts that learned potentials proposed, and r²SCAN+rVV10, optB88-vdW and RPBE are single points on those structures. optB88-vdW is close kin to rev-vdW-DF2, so their agreement shows little, and RPBE has no dispersion, so it binds large fragments too weakly. A star marks what is adsorbed. Each fragment is alone in its cell on a clean face, where a film that grows is crowded and rough. Energies are electronic, with no zero-point energy unless they say so. Against 15 barriers of small molecules on Ru, Rh, Ir and NiAl, derived from measurements (three are those of functionals that match molecular beams, one of them RPBE), the mean absolute error was 0.41 eV (46% of the mean size) in rev-vdW-DF2, 0.50 (55%) in r²SCAN+rVV10, 0.35 (39%) in optB88-vdW and 0.16 (18%) in RPBE. On average rev-vdW-DF2 put the 7 from the gas 0.56 eV (77%) too low, the 5 splittings on the surface 0.29 eV (31%) too low and the 3 recombinations 0.28 eV (22%) too high. In rev-vdW-DF2, 29 differences between them of over 0.2 eV (0.87 on average) were 58% off, and 86% had the right sign. So rev-vdW-DF2 missed our pass mark (0.2 eV and 25%, with differences under 50% off and 85% right in sign). RPBE met it. Trends between faces are barely tested. No measured case had a halogen, a precursor or a large ligand, or was on Mo or a silicide."], "members": [{"member": "Al₃Sc(111)", "rev-vdW-DF2": 0.57, "r²SCAN+rVV10": 0.66, "optB88-vdW": 0.6, "RPBE": 0.62}, {"member": "Al₃Ta(110)", "note": "The minimum just after the top lies 0.28 eV below the products apart, so the way back from there is that much higher.", "rev-vdW-DF2": 0.59, "r²SCAN+rVV10": 0.68, "optB88-vdW": 0.62, "RPBE": 0.67}, {"member": "Al₃Ti(110)", "rev-vdW-DF2": 0.62, "r²SCAN+rVV10": 0.71, "optB88-vdW": 0.63, "RPBE": 0.89}, {"member": "C49-TiSi₂(021)", "note": "HCHO* moves an atom of the slab by 1.04 Å, so it doesn't simply lie on the face as that was cut.", "rev-vdW-DF2": 0.7, "r²SCAN+rVV10": 0.79, "optB88-vdW": 0.71, "RPBE": 0.77}, {"member": "C54-TiSi₂(111)", "rev-vdW-DF2": 0.69, "r²SCAN+rVV10": 0.8, "optB88-vdW": 0.7, "RPBE": 0.8}, {"member": "C54-TiSi₂(131)", "rev-vdW-DF2": 0.49, "r²SCAN+rVV10": 0.55, "optB88-vdW": 0.51, "RPBE": 0.54}, {"member": "Co(0001)", "rev-vdW-DF2": 0.64, "r²SCAN+rVV10": 0.81, "optB88-vdW": 0.71, "RPBE": 0.72}, {"member": "CoAl(110)", "rev-vdW-DF2": 0.66, "r²SCAN+rVV10": 0.75, "optB88-vdW": 0.62, "RPBE": 0.65}, {"member": "CoSi(100)", "rev-vdW-DF2": 0.6, "r²SCAN+rVV10": 0.73, "optB88-vdW": 0.7, "RPBE": 0.74}, {"member": "CoSi₂(110)", "rev-vdW-DF2": 0.38, "r²SCAN+rVV10": 0.41, "optB88-vdW": 0.39, "RPBE": 0.42}, {"member": "CoSi₂(111)", "rev-vdW-DF2": 0.77, "r²SCAN+rVV10": 0.73, "optB88-vdW": 0.89, "RPBE": 0.96}, {"member": "CsCl-type RuSi(110)", "rev-vdW-DF2": 0.64, "r²SCAN+rVV10": 0.77, "optB88-vdW": 0.64, "RPBE": 0.69}, {"member": "Cu(111)", "rev-vdW-DF2": 0.97, "r²SCAN+rVV10": 1.1, "optB88-vdW": 0.99, "RPBE": 0.98}, {"member": "D0₂₃-ZrAl₃(110)", "rev-vdW-DF2": 0.81, "r²SCAN+rVV10": 0.92, "optB88-vdW": 0.83, "RPBE": 0.92}, {"member": "HfN(100)", "rev-vdW-DF2": 0.62, "r²SCAN+rVV10": 0.59, "optB88-vdW": 0.67, "RPBE": 0.69}, {"member": "HfSi(210)", "rev-vdW-DF2": 0.57, "r²SCAN+rVV10": 0.66, "optB88-vdW": 0.65, "RPBE": 0.74}, {"member": "Ir(100)", "rev-vdW-DF2": 0.54, "r²SCAN+rVV10": 0.61, "optB88-vdW": 0.58, "RPBE": 0.62}, {"member": "Ir(111)", "rev-vdW-DF2": 0.7, "r²SCAN+rVV10": 0.78, "optB88-vdW": 0.73, "RPBE": 0.77}, {"member": "Ir(211)", "rev-vdW-DF2": 0.59, "r²SCAN+rVV10": 0.63, "optB88-vdW": 0.64, "RPBE": 0.69}, {"member": "IrAl(110)", "rev-vdW-DF2": 0.45, "r²SCAN+rVV10": 0.5, "optB88-vdW": 0.49, "RPBE": 0.53}, {"member": "IrSi(011)", "rev-vdW-DF2": 0.45, "r²SCAN+rVV10": 0.5, "optB88-vdW": 0.51, "RPBE": 0.52}, {"member": "MnP-type RhSi(011)", "rev-vdW-DF2": 0.64, "r²SCAN+rVV10": 0.71, "optB88-vdW": 0.69, "RPBE": 0.84}, {"member": "Mo(110)", "rev-vdW-DF2": 0.64, "r²SCAN+rVV10": 0.7, "optB88-vdW": 0.7, "RPBE": 0.65}, {"member": "Mo(111)", "rev-vdW-DF2": 0.44, "r²SCAN+rVV10": 0.5, "optB88-vdW": 0.49, "RPBE": 0.5}, {"member": "Mo(321)", "rev-vdW-DF2": 0.54, "r²SCAN+rVV10": 0.62, "optB88-vdW": 0.61, "RPBE": 0.66}, {"member": "Mo₃Si(110)", "rev-vdW-DF2": 0.78, "r²SCAN+rVV10": 0.9, "optB88-vdW": 0.81, "RPBE": 0.85}, {"member": "Mo₅Si₃(110)", "rev-vdW-DF2": 0.75, "r²SCAN+rVV10": 0.78, "optB88-vdW": 0.82, "RPBE": 0.63}, {"member": "NbSi₂(10-12)", "note": "HCHO* moves an atom of the slab by 1.38 Å, so it doesn't simply lie on the face as that was cut.", "rev-vdW-DF2": 0.77, "r²SCAN+rVV10": 0.89, "optB88-vdW": 0.79, "RPBE": 0.87}, {"member": "Ni(111)", "rev-vdW-DF2": 0.68, "r²SCAN+rVV10": 0.81, "optB88-vdW": 0.73, "RPBE": 0.75}, {"member": "NiAl(100)", "rev-vdW-DF2": 0.45, "r²SCAN+rVV10": 0.58, "optB88-vdW": 0.44, "RPBE": 0.52}, {"member": "NiAl(110)", "rev-vdW-DF2": 0.51, "r²SCAN+rVV10": 0.53, "optB88-vdW": 0.55, "RPBE": 0.61}, {"member": "NiSi(010)", "rev-vdW-DF2": 0.35, "r²SCAN+rVV10": 0.39, "optB88-vdW": 0.35, "RPBE": 0.41}, {"member": "NiSi(111)", "rev-vdW-DF2": 0.34, "r²SCAN+rVV10": 0.31, "optB88-vdW": 0.36, "RPBE": 0.45}, {"member": "NiSi₂(111)", "rev-vdW-DF2": 0.92, "r²SCAN+rVV10": 1.08, "optB88-vdW": 0.92, "RPBE": 1.13}, {"member": "Ni₂Al₃(10-11)", "rev-vdW-DF2": 0.57, "r²SCAN+rVV10": 0.74, "optB88-vdW": 0.55, "RPBE": 0.63}, {"member": "Pt(111)", "rev-vdW-DF2": 0.75, "r²SCAN+rVV10": 0.74, "optB88-vdW": 0.8, "RPBE": 0.97}, {"member": "PtSi(011)", "rev-vdW-DF2": 0.83, "r²SCAN+rVV10": 0.86, "optB88-vdW": 0.89, "RPBE": 0.99}, {"member": "Rh(100)", "rev-vdW-DF2": 0.58, "r²SCAN+rVV10": 0.63, "optB88-vdW": 0.61, "RPBE": 0.66}, {"member": "Rh(111)", "rev-vdW-DF2": 0.72, "r²SCAN+rVV10": 0.79, "optB88-vdW": 0.75, "RPBE": 0.79}, {"member": "Rh(211)", "rev-vdW-DF2": 0.56, "r²SCAN+rVV10": 0.61, "optB88-vdW": 0.61, "RPBE": 0.68}, {"member": "RhAl(110)", "rev-vdW-DF2": 0.48, "r²SCAN+rVV10": 0.53, "optB88-vdW": 0.52, "RPBE": 0.55}, {"member": "Ru(0001)", "rev-vdW-DF2": 0.71, "r²SCAN+rVV10": 0.79, "optB88-vdW": 0.75, "RPBE": 0.76}, {"member": "Ru(10-11)", "rev-vdW-DF2": 0.61, "r²SCAN+rVV10": 0.67, "optB88-vdW": 0.65, "RPBE": 0.66}, {"member": "Ru(10-15)", "rev-vdW-DF2": 0.58, "r²SCAN+rVV10": 0.66, "optB88-vdW": 0.62, "RPBE": 0.68}, {"member": "RuAl(100)", "rev-vdW-DF2": 0.53, "r²SCAN+rVV10": 0.59, "optB88-vdW": 0.57, "RPBE": 0.6}, {"member": "RuAl(110)", "rev-vdW-DF2": 0.69, "r²SCAN+rVV10": 0.78, "optB88-vdW": 0.68, "RPBE": 0.58}, {"member": "ScSi(010)", "rev-vdW-DF2": 0.66, "r²SCAN+rVV10": 0.77, "optB88-vdW": 0.72, "RPBE": 0.76}, {"member": "TaSi₂(10-12)", "note": "HCHO* moves an atom of the slab by 1.34 Å, so it doesn't simply lie on the face as that was cut.", "rev-vdW-DF2": 0.75, "r²SCAN+rVV10": 0.89, "optB88-vdW": 0.78, "RPBE": 0.84}, {"member": "TiN(100)", "rev-vdW-DF2": 0.64, "r²SCAN+rVV10": 0.65, "optB88-vdW": 0.69, "RPBE": 0.73}, {"member": "Ti₅Si₃(0001)", "note": "CH2OH* has no spin in r²SCAN+rVV10, which would make the slab a stronger magnet. Its energy includes rev-vdW-DF2's change with spin less the clean slab's, of -0.03 eV. CH2OH* had the program's warning on its electronic state: unconfirmed state. HCHO* has no spin in r²SCAN+rVV10, which would make the slab a stronger magnet. Its energy includes rev-vdW-DF2's change with spin less the clean slab's, of -0.03 eV. HCHO* had the program's warning on its electronic state: unconfirmed state. H* has no spin in r²SCAN+rVV10, which would make the slab a stronger magnet. Its energy includes rev-vdW-DF2's change with spin less the clean slab's, of -0.03 eV. H* had the program's warning on its electronic state: changed order, unconfirmed state. The top has no spin in r²SCAN+rVV10, which would make the slab a stronger magnet. Its energy includes rev-vdW-DF2's change with spin less the clean slab's, of -0.03 eV. The top had the program's warning on its electronic state: unconfirmed state.", "rev-vdW-DF2": 0.58, "r²SCAN+rVV10": 0.63, "optB88-vdW": 0.6, "RPBE": 0.61}, {"member": "W(110)", "rev-vdW-DF2": 0.52, "r²SCAN+rVV10": 0.56, "optB88-vdW": 0.58, "RPBE": 0.54}, {"member": "ZrSi₂(021)", "rev-vdW-DF2": 0.74, "r²SCAN+rVV10": 0.84, "optB88-vdW": 0.75, "RPBE": 0.81}, {"member": "hexagonal MoSi₂(10-11)", "note": "CH2OH* moves an atom of the slab by 0.88 Å, so it doesn't simply lie on the face as that was cut.", "rev-vdW-DF2": 0.69, "r²SCAN+rVV10": 0.78, "optB88-vdW": 0.78, "RPBE": 0.63}, {"member": "tetragonal MoSi₂(110)", "rev-vdW-DF2": 0.66, "r²SCAN+rVV10": 0.71, "optB88-vdW": 0.76, "RPBE": 0.78}, {"member": "tetragonal MoSi₂(112)", "rev-vdW-DF2": 0.94, "r²SCAN+rVV10": 0.98, "optB88-vdW": 1.02, "RPBE": 1.26}, {"member": "tetragonal WSi₂(112)", "rev-vdW-DF2": 0.77, "r²SCAN+rVV10": 0.82, "optB88-vdW": 0.79, "RPBE": 1.02}, {"member": "β-Mo₂N(001)", "note": "CH2OH* had the program's warning on its electronic state: density in vacuum.", "rev-vdW-DF2": 0.6, "r²SCAN+rVV10": 0.69, "optB88-vdW": 0.66, "RPBE": 0.73}, {"member": "γ-TiAl(110)", "rev-vdW-DF2": 0.51, "r²SCAN+rVV10": 0.61, "optB88-vdW": 0.53, "RPBE": 0.71}, {"member": "δ-Ni₂Si(100)", "rev-vdW-DF2": 0.74, "r²SCAN+rVV10": 0.84, "optB88-vdW": 0.8, "RPBE": 0.77}, {"member": "ε-TaN(10-11)", "rev-vdW-DF2": 0.36, "r²SCAN+rVV10": 0.4, "optB88-vdW": 0.4, "RPBE": 0.35}, {"member": "η₂-CuAl(001)", "rev-vdW-DF2": 0.63, "r²SCAN+rVV10": 0.79, "optB88-vdW": 0.59, "RPBE": 0.73}, {"member": "θ-CuAl₂(001)", "rev-vdW-DF2": 0.46, "r²SCAN+rVV10": 0.49, "optB88-vdW": 0.42, "RPBE": 0.57}, {"member": "θ-CuAl₂(101)", "rev-vdW-DF2": 0.61, "r²SCAN+rVV10": 0.67, "optB88-vdW": 0.61, "RPBE": 0.7}], "agreement": {"margin": 0.05, "all methods but RPBE": {"on_each_member's_sign": {"agree": 63, "disagree": 0}, "on_each_pair's_order": {"agree": 1261, "disagree": 50, "too_close_to_tell": 642}}, "all methods": {"on_each_member's_sign": {"agree": 63, "disagree": 0}, "on_each_pair's_order": {"agree": 1125, "disagree": 153, "too_close_to_tell": 675}}, "r²SCAN+rVV10 against rev-vdW-DF2": {"on_each_member's_sign": {"agree": 63, "disagree": 0}, "on_each_pair's_order": {"agree": 1363, "disagree": 10, "too_close_to_tell": 580}, "mean_difference": 0.074, "mean_absolute_difference_as_percent_of_the_mean_size": 12.4, "mean_absolute_difference_in_changes_between_members_as_percent_of_their_mean_size": 33.9}, "optB88-vdW against rev-vdW-DF2": {"on_each_member's_sign": {"agree": 63, "disagree": 0}, "on_each_pair's_order": {"agree": 1396, "disagree": 2, "too_close_to_tell": 555}, "mean_difference": 0.0352, "mean_absolute_difference_as_percent_of_the_mean_size": 6.5, "mean_absolute_difference_in_changes_between_members_as_percent_of_their_mean_size": 23.8}, "RPBE against rev-vdW-DF2": {"on_each_member's_sign": {"agree": 63, "disagree": 0}, "on_each_pair's_order": {"agree": 1287, "disagree": 62, "too_close_to_tell": 604}, "mean_difference": 0.0883, "mean_absolute_difference_as_percent_of_the_mean_size": 15.7, "mean_absolute_difference_in_changes_between_members_as_percent_of_their_mean_size": 52.5}}}]}